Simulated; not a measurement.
{"property": "segregation of a dopant, solute or vacancy to a planar fault", "host": "Ti", "host_structure": "hcp", "fault": "I2 stacking fault on (0 0 0 1)", "guest": "Zn on a site of Ti", "series": ["Guests on sites of Ti at the I2 stacking fault on (0 0 0 1) in hcp Ti"], "definition": "A segregation energy is that of the cell with the guest at a site, less that with it at the reference, 10.5 Å from the fault's middle. A negative one means that the fault binds the guest.", "method": "r²SCAN, with plane waves and PAW, in a fixed periodic cell of 120 sites, in which the faults lie 23 Å apart and the guest 10.2 Å from its images. The learned potential PET-MAD, which knows no charge, relaxed 15 starts, with the guest or its neighbours pushed off each site. r²SCAN relaxed every atom, from each ideal site, keeping each start's symmetry. The plane waves faded out smoothly about a cutoff of 360 eV, with Gaussian smearing of 0.2 eV, and energies are taken to zero width. It was relaxed on 3×3×1 k-points, and its energy is on 6×6×2. The DFT code's search for lower electronic states ran on each final structure, on the coarser mesh, and included magnetic ones. PBEsol and RPBE repeated the main sites as single points on r²SCAN's structures, at 330 and 330 eV. The structures were scaled by 0.989 for PBEsol and 1.011 for RPBE, which brings the pure host to that functional's own volume. There is no spin–orbit coupling, and no vibration or temperature. Neighbours are listed out to 3.51 Å, or to 1.22 times the nearest one's distance if that is more.", "known_errors": "No segregation energy has been checked directly. The changes that they imply in an intrinsic fault's energy missed their check against four measured alloys of Cu and Ag, with 5 to 10% of solute: all fell, as measured, but the median error was 75% (8 mJ/m²), and the three of Cu fell too far. Wider or longer cells, or denser k-meshes, moved the energies of ten substitutional solutes in nonmagnetic elemental metals by 0.005 eV (5%) on average, and at most by 0.02. Larger cells weren't tried in compounds. A search with three times the starts and no symmetry changed one of 13 cases drawn at random, none of them an interstitial, by over 0.01 eV. That was Ni in TiN, by 0.06, which can leave its site in several directions. A metal's expansion is an estimate, corrected by the finer mesh's stress and a guessed stiffness, and can differ by 0.05 Å from its relaxed structure's.", "doubts": ["Some of these results are doubtful; see the notes after them."], "segregation_energy_on_the_site_nearest_the_fault's_middle_eV": {"r2SCAN": -0.203, "PBEsol": -0.173, "RPBE": -0.18}, "agreement": "The methods agree on the sign. They span 0.03, or 16% of their mean size.", "sites": [{"height_ang": -1.17, "segregation_energy_eV": {"r2SCAN": -0.203, "PBEsol": -0.173, "RPBE": -0.18}, "r2SCAN": {"without_the_guest": {"stacking": "cubic", "neighbours_ang": "3 Ti at 2.888, 3 Ti at 2.895, 6 Ti at 2.936"}, "neighbours_ang": "6 Ti at 2.882, 5 Ti at 2.929, 1 Ti at 2.933", "move_off_the_site_ang": 0.02, "moment_muB": 0.0, "segregation_on_the_coarser_mesh_eV": -0.187}}, {"height_ang": -3.51, "segregation_energy_eV": {"r2SCAN": -0.163, "PBEsol": -0.147, "RPBE": -0.137}, "r2SCAN": {"without_the_guest": {"stacking": "hexagonal", "neighbours_ang": "3 Ti at 2.883, 3 Ti at 2.888, 6 Ti at 2.936"}, "neighbours_ang": "3 Ti at 2.849, 3 Ti at 2.858, 6 Ti at 2.927", "move_off_the_site_ang": 0.02, "segregation_on_the_coarser_mesh_eV": -0.151}}, {"height_ang": -5.84, "segregation_energy_eV": {"r2SCAN": -0.003}, "r2SCAN": {"without_the_guest": {"stacking": "hexagonal", "neighbours_ang": "3 Ti at 2.868, 3 Ti at 2.883, 6 Ti at 2.936"}, "neighbours_ang": "6 Ti at 2.847, 6 Ti at 2.912", "move_off_the_site_ang": 0.01, "segregation_on_the_coarser_mesh_eV": -0.006}}, {"height_ang": -8.16, "segregation_energy_eV": {"r2SCAN": 0.013}, "r2SCAN": {"without_the_guest": {"stacking": "hexagonal", "neighbours_ang": "3 Ti at 2.868, 3 Ti at 2.876, 6 Ti at 2.936"}, "neighbours_ang": "3 Ti at 2.839, 3 Ti at 2.845, 6 Ti at 2.910", "move_off_the_site_ang": 0.0, "segregation_on_the_coarser_mesh_eV": 0.014}}, {"height_ang": -10.48, "role": "the reference", "stands_at_eV": 0.0, "r2SCAN": {"without_the_guest": {"stacking": "hexagonal", "neighbours_ang": "3 Ti at 2.871, 3 Ti at 2.876, 6 Ti at 2.936"}, "neighbours_ang": "6 Ti at 2.844, 6 Ti at 2.909", "move_off_the_site_ang": 0.0}}], "change_in_the_fault's_energy_for_each_percent_of_those_sites_mJ_per_m2": {"about": "It's an estimate for dilute guests spread at random, with no segregation. One part sums the energies on the 6 atomic planes of Ti nearest the fault, and is uncertain by about 1.7, from the reference alone. The other is from the fault's own stress, as each per cent changes the lattice by −0.077%, taken as alike along all axes.", "r2SCAN": -16.4, "its_parts": {"from_the_sites": -15.8, "from_the_lattice": -0.6}}, "relaxation_volume_at_the_reference_from_the_cell's_pressure_r2SCAN_ang3": -4.0, "clean_fault_r2SCAN": {"energy_mJ_per_m2": 343, "expansion_along_the_normal_ang": 0.08, "volume_for_each_site_ang3": 17.38}, "perfect_crystal_r2SCAN": {"space_group": "P6_3/mmc (194)", "unstrained_cell_to_which_the_indices_refer": {"a_ang": 2.936, "b_ang": 2.936, "c_ang": 4.639, "alpha": 90.0, "beta": 90.0, "gamma": 120.0}, "bulk_modulus_at_fixed_shape_and_sites_GPa": 117}, "structures_r2SCAN": {"about": "The atoms are those nearest the guest, in Å from it, with z along the fault's normal.", "cell_ang": [[8.808, -5.085, 0.0], [0.0, 10.17, 0.0], [-1.468, -0.848, 23.278]], "at_a_height_of_-1.17_ang": ["Zn 0.000 0.000 0.000", "Ti -0.001 1.652 -2.359", "Ti 1.432 -0.831 -2.358", "Ti -1.434 -0.832 -2.358", "Ti 1.471 0.846 2.331", "Ti 0.000 -1.696 2.332", "Ti -1.468 0.844 2.333", "Ti -2.927 0.005 -0.033", "Ti 2.927 0.004 -0.033", "Ti 1.467 2.535 -0.033", "Ti -1.461 -2.540 -0.030", "Ti 1.461 -2.541 -0.030", "Ti -1.469 2.538 -0.033", "Ti -2.974 -1.718 2.364", "Ti 0.001 3.438 2.359", "Ti 2.976 -1.718 2.363", "Ti 2.975 1.716 -2.386", "Ti -2.976 1.716 -2.386", "Ti -0.001 -3.440 -2.390", "Ti -0.001 -0.004 -4.655", "Ti 0.002 1.690 4.639", "Ti 1.464 -0.846 4.640", "Ti -1.463 -0.847 4.641", "Ti -2.906 3.380 2.319", "Ti -1.471 -4.212 2.318", "Ti 1.473 -4.212 2.318", "Ti -4.385 0.825 2.319", "Ti 1.452 4.224 -2.348", "Ti -1.454 4.224 -2.348", "Ti 4.386 -0.859 -2.348"], "at_the_reference": ["Zn 0.000 0.000 0.000", "Ti -1.446 -0.835 -2.300", "Ti 1.447 -0.835 -2.301", "Ti 0.000 1.671 -2.301", "Ti 1.448 -0.836 2.300", "Ti 0.000 1.672 2.300", "Ti -1.449 -0.837 2.301", "Ti -1.419 -2.539 -0.005", "Ti -2.908 0.040 -0.005", "Ti 1.489 2.499 -0.005", "Ti 2.908 0.040 -0.005", "Ti 1.420 -2.540 -0.005", "Ti -1.490 2.499 -0.005", "Ti 2.964 1.711 2.338", "Ti 0.000 -3.423 2.337", "Ti -2.964 1.711 2.337", "Ti 2.965 1.712 -2.341", "Ti 0.000 -3.423 -2.341", "Ti -2.964 1.712 -2.341", "Ti -0.001 0.000 4.582", "Ti 0.001 0.001 -4.594", "Ti -4.385 -0.834 2.313", "Ti -2.915 -3.380 2.313", "Ti 2.914 -3.380 2.314", "Ti -1.470 4.214 2.314", "Ti 2.915 -3.380 -2.317", "Ti 4.385 -0.834 -2.316", "Ti -1.470 4.214 -2.317", "Ti 1.470 4.214 -2.316", "Ti -4.381 -2.530 -0.005"]}, "notes_on_the_results": {"doubts": ["r²SCAN gave the host's atoms moments of up to 0.47 μB, though it isn't a magnet. It tends to overstate metals' magnetism."]}, "run_times": ["r²SCAN relaxation of the perfect crystal, in the DFT code (2 atoms): 17 s on 8 vCPUs (AMD EPYC).", "r²SCAN relaxation of a fault, with single points of it and of the perfect crystal, in the DFT code (10 atoms): 127 s on 16 vCPUs (AMD EPYC).", "a search of a guest's sites and forms on the learned potential PET-MAD (120 atoms): 55 s on 16 vCPUs (AMD EPYC).", "r²SCAN runs of the wide cell without a guest, in the DFT code, 2 runs (120 atoms): 94 to 194 s each on 16 vCPUs (AMD EPYC, Intel Xeon).", "r²SCAN relaxation and single point of a guest at one site, in the DFT code, 5 runs (120 atoms): 752 to 8,919 s each on 32 vCPUs (AMD EPYC, AMD EPYC 9755, Intel Xeon).", "PBEsol search for the perfect crystal's volume, in the DFT code (2 atoms): 5 s on 8 vCPUs (AMD EPYC).", "PBEsol single points on r²SCAN's structures, in the DFT code, 2 runs (120 atoms): 366 to 509 s each on 16 vCPUs (AMD EPYC, Intel Xeon 6975P-C).", "PBEsol single points on r²SCAN's structures, in the DFT code (120 atoms): 30 s on one H100.", "RPBE search for the perfect crystal's volume, in the DFT code (2 atoms): 7 s on 8 vCPUs (AMD EPYC).", "RPBE single points on r²SCAN's structures, in the DFT code, 2 runs (120 atoms): 812 to 942 s each on 16 vCPUs (AMD EPYC 9755, Intel Xeon).", "RPBE single points on r²SCAN's structures, in the DFT code (120 atoms): 35 s on one H100."]}